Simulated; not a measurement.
{"formula": "Sc4CoPt3", "space_group": "I4/mmm", "property": "magnetic ground state among collinear orders", "method": {"name": "r²SCAN", "program": "dft", "known_error": "On metals of V to Ni other than oxides and halides in our tests, it told rightly whether a magnet has a net moment or is an antiferromagnet in 82 of 96, made strong magnets' net moments 14% too large on average, and gave moments to 13 of 22 that have no magnetic order. Its competing phases and elements may have used any of our builds. Put on one zero, their energies agreed within 0.13 meV per atom in nine of ten, but about one magnetic run in fifty ended in another state."}, "notes": ["The moments are spins alone, and a site's is that within a sphere whose radius is about 0.4 of its atom's shortest bond.", "A label such as Pt1 counts that element's sites, in the structure's order.", "The values with spin–orbit coupling rest on a further run, with no atom moved and the spins started along c. All the others leave it out.", "The polarisation is averaged over about 0.1 eV.", "Moments that are too large can reverse the polarisation's sign, as they do in iron.", "r²SCAN puts the magnetic metals Cr, Fe and Co too low in energy beside many of their compounds, so one that has been made can seem unstable, most of all where that element is among its competing phases.", "In our tests r²SCAN made most magnetic metals' net moments too large, a few by over half. A weak moment can be several times too large, and even a large one may not be real."], "caution": "Some of these results are doubtful; see the notes after them.", "values": {"magnetic_order": "ferromagnetic", "kind_of_order_is_decided_in_this_method": true, "net_moment_μB_per_formula_unit": 1.3, "magnetisation_T": 0.11, "site_moments_μB": {"Sc": -0.06, "Co": 1.66, "Pt1": 0.11, "Pt2": 0.03}, "spin_polarisation_at_fermi_level_percent": 5, "with_spin_orbit": {"sizes_of_spin_moments_μB": {"Co": 1.66}, "net_spin_moment_μB_per_formula_unit": 1.25}, "without_it_on_the_same_k_points": {"sizes_of_spin_moments_μB": {"Co": 1.65}, "net_spin_moment_μB_per_formula_unit": 1.18}, "list_of_orders": [{"order": "parallel spins", "energy_meV_per_magnetic_atom": 0}, {"order": "spins opposed in all of the Co–Co pairs at 4.63 Å and half at 7.26 Å", "energy_meV_per_magnetic_atom": 1.3}, {"order": "spins opposed in none of the Co–Co pairs at 4.63 Å and all at 7.26 Å", "energy_meV_per_magnetic_atom": 5.4}, {"order": "spins opposed in half of the Co–Co pairs at 4.63 Å and 1/4 at 7.26 Å", "energy_meV_per_magnetic_atom": 41}]}, "structure": {"cell": {"a": 4.614, "c": 13.042}, "sites": [["Sc", "8g", 0, 0.5, 0.1235], ["Co", "2a", 0, 0, 0], ["Pt", "2b", 0, 0, 0.5], ["Pt", "4e", 0, 0, 0.2385]], "relaxed_in": "r²SCAN", "starting_structure": "a guess, made by putting other elements into another crystal's structure, and relaxing or resizing it with learned potentials"}, "ground_state": {"method": "r²SCAN", "program": "dft", "energy_above_hull_meV_per_atom": 4}, "notes_on_the_results": {"notes": ["By their coarse meshes of k-points, the list's energies can be several meV off.", "This is the lowest state found from six collinear starts. The list's distances and energies, per Co, are from rougher runs with fewer k-points, on the structure relaxed from parallel spins. With the full k-points, and relaxed only where that promised a gain, the best other state lies 4.8 meV per Co higher. The list leaves out further states, from +51 up."]}}